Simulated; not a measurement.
{"material": "amorphous Sn₄₂Ga₃₅Zn₂₃ oxide", "family": "amorphous oxide semiconductors", "design": {"base": "Sn", "second": "Zn", "second_percent": 23, "third": "Ga", "third_percent": 35, "fourth": null, "fourth_percent": 0}, "nominal_atomic_percent": {"Ga": 13.49, "O": 61.46, "Sn": 16.18, "Zn": 8.86}, "method": "One cell of this glass, which learned potentials quenched from the melt and DFT then relaxed. One cell's values scatter about the glass's. Springs kept the hot anions from pairing. So fast a quench leaves more disorder than a real glass has, and the composition may really crystallise or unmix. VASP then calculated the cells in r²SCAN+rVV10 at one k-point, without spin. A cell counts as relaxed if no force is over 0.15 eV/Å. A learned potential proposes how the ions follow a strain or a field, and directions in which it slides are pinned. That can leave one cell's modulus a fifth too high. The moduli are Voigt's averages, an upper bound. Neighbours are counted within 1.32 times the cation's usual distance to its three nearest anions, and their means are over the cations. The mean bond length averages each kind of bond's median. The formation energy is from the elements' crystals and molecules, whose runs had their own cutoff and k-meshes, with no correction. The electrons' responses are plain r²SCAN's. ε∞ is from our DFT code, by perturbation theory on a 3×3×3 mesh, with the cells as VASP had relaxed them. The ions' part of κ is VASP's, with Born charges from a finite field at one k-point. The spectrum is VASP's, of independent electrons on a 3×3×3 mesh, with the empty bands raised by HSE06's shift. Tauc's line is fitted where α is 30,000 to 200,000 per cm, and no gap is given where it ends well below the cells' lowest transitions. The index is at 633 nm, from our DFT code's ε∞, with that spectrum's dispersion.", "check_against_measurements": {"summary": "Against measurements on dense films and bulk glasses of oxides and oxynitrides, this method's mean error, and its root-mean-square error in a change, were: density 1% low and 5% (45 cases); Young's modulus 18% low and 21% (29 cases); index 1% high and 3% (34 cases); dielectric constant κ 3% low and 37% (76 cases); Tauc gap 13% low and 23% (31 cases, and 1 with no value). Over amorphous materials of all sorts, they were 1% high and 2% for 50 bond lengths, and 1% high and 13% for 53 coordination numbers. No formation energy or thermal conductivity was compared. Those cases had ε∞ from VASP's finite field at one k-point, so the index and κ with our DFT code's ε∞ haven't been compared with measurements.", "properties": {"density": {"bar": "met", "least_change_taken_as_resolved": "12%"}, "Young's modulus": {"bar": "missed, with an error in a change of 21% (23% among films), against a bar of 11% and 64% for predicting no change", "least_change_taken_as_resolved": "26%"}, "refractive index": {"bar": "missed, with an error in a change of 4.1% among films, against a bar of 3.5% and 19% for predicting no change", "least_change_taken_as_resolved": "7%"}, "dielectric constant κ": {"bar": "missed, with an error in a change of 37% (45% among films), against a bar of 15% and 90% for predicting no change", "least_change_taken_as_resolved": "57%"}, "mean bond length": {"bar": "missed, with an error in a change of 2.7% among films, against a bar of 2% and 22% for predicting no change", "least_change_taken_as_resolved": "4%"}, "mean coordination number": {"bar": "missed, with an error in a change of 13% (15% among films), against a bar of 10% and 69% for predicting no change", "least_change_taken_as_resolved": "17%"}}}, "atoms_in_the_cell": {"Ga": 14, "O": 64, "Sn": 17, "Zn": 9}, "density_g_per_cm3": 5.924, "youngs_modulus_gpa": 108.449, "mean_coordination": 5.1, "mean_bond_length_angstrom": 1.994, "formation_energy_ev_per_atom": -1.807, "static_dielectric_constant": 12.448, "refractive_index": 2.033, "bulk_modulus_gpa": 96.753, "shear_modulus_gpa": 41.293, "electronic_dielectric_constant": 3.965, "hse06_gap_between_levels_at_gamma_ev": 2.589, "failures": [], "structure_from_the_learned_potential": {"cubic_cell_side_angstrom": 10.912, "positions_angstrom": {"Ga": [[6.931, 10.159, 9.558], [7.776, 1.223, 0.9], [0.612, 3.429, 7.249], [10.691, 5.747, 9.202], [0.628, 7.99, 0.319], [1.595, 8.114, 3.12], [4.83, 1.412, 0.199], [9.652, 9.63, 1.83], [6.451, 5.44, 2.563], [10.631, 8.5, 5.184], [2.208, 10.667, 5.265], [8.793, 6.849, 7.196], [0.239, 1.302, 3.167], [5.662, 2.328, 3.589]], "O": [[6.364, 0.997, 4.714], [3.299, 7.336, 3.239], [0.782, 4.381, 5.718], [8.647, 10.745, 9.362], [8.497, 7.891, 8.675], [9.186, 5.516, 3.944], [1.11, 9.437, 4.332], [1.158, 1.715, 10.152], [8.916, 7.896, 5.663], [6.626, 8.65, 10.56], [8.713, 2.983, 5.493], [6.521, 3.982, 3.893], [3.956, 2.724, 4.335], [0.68, 4.175, 8.977], [4.814, 8.05, 5.82], [7.418, 5.797, 6.605], [6.181, 6.591, 4.097], [6.866, 9.116, 3.834], [8.369, 10.798, 6.382], [4.194, 2.553, 9.875], [2.369, 2.904, 7.551], [8.701, 4.049, 8.706], [10.647, 0.234, 1.581], [4.864, 5.125, 1.731], [2.115, 7.365, 7.497], [1.136, 6.849, 9.893], [3.463, 0.068, 0.378], [2.731, 10.16, 6.935], [7.374, 1.977, 7.839], [7.492, 1.919, 2.596], [5.646, 4.109, 6.834], [10.43, 1.96, 7.524], [0.736, 9.679, 9.943], [10.387, 6.081, 7.454], [0.999, 6.762, 1.867], [1.913, 1.285, 2.315], [8.955, 2.285, 10.889], [6.707, 5.628, 10.317], [3.563, 5.224, 5.972], [9.714, 8.345, 0.5], [3.628, 4.888, 9.188], [8.017, 10.426, 1.709], [3.633, 6.982, 0.232], [4.681, 1.832, 2.038], [4.583, 1.422, 6.865], [6.343, 0.453, 10.854], [9.555, 0.621, 3.956], [7.97, 4.571, 1.77], [6.048, 10.086, 7.943], [10.466, 3.169, 3.182], [9.736, 8.566, 3.348], [4.982, 7.033, 8.145], [2.846, 4.087, 0.646], [7.414, 7.174, 1.839], [2.076, 4.643, 3.17], [3.32, 8.894, 9.265], [10.822, 9.374, 6.919], [3.708, 10.283, 4.241], [0.762, 6.928, 4.632], [1.696, 9.168, 1.413], [0.924, 1.154, 5.057], [6.36, 3.092, 0.084], [4.783, 9.32, 2.029], [9.435, 5.75, 10.582]], "Sn": [[8.106, 4.119, 10.679], [3.218, 6.836, 9.139], [8.051, 7.259, 10.62], [8.098, 7.436, 3.838], [7.615, 3.798, 7.071], [3.907, 3.178, 6.28], [8.463, 3.515, 3.454], [4.851, 8.55, 3.919], [0.257, 5.042, 3.885], [2.326, 3.216, 9.666], [9.813, 1.17, 5.829], [5.339, 6.143, 6.37], [6.393, 0.693, 6.686], [1.526, 9.21, 8.168], [1.414, 0.2, 0.437], [2.895, 5.866, 1.77], [4.956, 4.453, 10.681]], "Zn": [[9.134, 9.645, 7.886], [4.477, 9.016, 7.535], [1.809, 6.075, 6.139], [6.602, 9.093, 1.56], [9.094, 1.708, 9.001], [3.7, 0.154, 2.496], [7.698, 0.021, 3.718], [3.718, 8.971, 0.376], [2.921, 2.952, 2.607]]}}, "structure_relaxed_by_dft": {"cubic_cell_side_angstrom": 10.89, "positions_angstrom": {"Ga": [[6.915, 10.116, 9.541], [7.754, 1.233, 0.884], [0.6, 3.414, 7.226], [10.666, 5.735, 9.18], [0.611, 7.959, 0.32], [1.588, 8.103, 3.12], [4.804, 1.396, 0.185], [9.635, 9.621, 1.827], [6.432, 5.429, 2.558], [10.604, 8.507, 5.169], [2.219, 10.675, 5.255], [8.775, 6.823, 7.179], [0.241, 1.315, 3.157], [5.656, 2.327, 3.58]], "O": [[6.354, 0.993, 4.711], [3.296, 7.316, 3.223], [0.76, 4.37, 5.692], [8.643, 10.693, 9.374], [8.483, 7.854, 8.674], [9.163, 5.514, 3.937], [1.111, 9.451, 4.32], [1.166, 1.692, 10.118], [8.887, 7.897, 5.662], [6.586, 8.61, 10.544], [8.704, 2.962, 5.478], [6.516, 3.984, 3.907], [3.945, 2.72, 4.327], [0.658, 4.149, 8.965], [4.791, 8.043, 5.814], [7.404, 5.783, 6.553], [6.148, 6.578, 4.106], [6.849, 9.096, 3.838], [8.349, 10.767, 6.379], [4.188, 2.557, 9.842], [2.361, 2.889, 7.538], [8.68, 4.113, 8.663], [10.614, 0.254, 1.564], [4.848, 5.091, 1.72], [2.112, 7.373, 7.481], [1.151, 6.819, 9.876], [3.451, 0.057, 0.368], [2.729, 10.175, 6.937], [7.371, 1.979, 7.841], [7.476, 1.922, 2.591], [5.627, 4.095, 6.85], [10.406, 1.936, 7.52], [0.725, 9.656, 9.922], [10.405, 6.106, 7.424], [0.983, 6.727, 1.868], [1.919, 1.275, 2.31], [8.964, 2.285, 10.859], [6.692, 5.615, 10.297], [3.545, 5.22, 5.96], [9.675, 8.323, 0.501], [3.613, 4.879, 9.164], [7.994, 10.411, 1.707], [3.632, 6.958, 0.232], [4.676, 1.834, 2.024], [4.571, 1.412, 6.857], [6.324, 0.441, 10.822], [9.54, 0.609, 3.947], [7.959, 4.556, 1.758], [6.043, 10.053, 7.919], [10.45, 3.177, 3.156], [9.715, 8.548, 3.342], [4.987, 7.006, 8.127], [2.803, 4.069, 0.643], [7.387, 7.147, 1.849], [2.082, 4.633, 3.172], [3.319, 8.885, 9.254], [10.804, 9.392, 6.897], [3.721, 10.267, 4.244], [0.756, 6.93, 4.622], [1.675, 9.142, 1.414], [0.926, 1.18, 5.056], [6.369, 3.074, 0.07], [4.774, 9.298, 2.025], [9.431, 5.735, 10.585]], "Sn": [[8.107, 4.11, 10.644], [3.22, 6.83, 9.115], [8.025, 7.231, 10.615], [8.08, 7.417, 3.844], [7.601, 3.789, 7.038], [3.894, 3.172, 6.27], [8.452, 3.512, 3.444], [4.838, 8.525, 3.912], [0.26, 5.05, 3.858], [2.312, 3.212, 9.647], [9.801, 1.145, 5.822], [5.324, 6.132, 6.342], [6.385, 0.695, 6.683], [1.525, 9.211, 8.153], [1.41, 0.191, 0.44], [2.884, 5.845, 1.761], [4.955, 4.438, 10.646]], "Zn": [[9.115, 9.608, 7.877], [4.459, 9.018, 7.512], [1.779, 6.067, 6.143], [6.592, 9.08, 1.562], [9.107, 1.67, 8.995], [3.705, 0.152, 2.495], [7.682, 0.016, 3.711], [3.742, 8.943, 0.369], [2.92, 2.948, 2.592]]}}, "run_times": ["r²SCAN response to a field in our DFT code, 4 runs (101 to 104 atoms): 28 to 32 s each on one H100."]}